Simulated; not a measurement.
{"formula": "U2Co2In", "space_group": "P4/mbm", "property": "relaxed structure and formation energy", "method": {"name": "r²SCAN", "program": "dft", "known_error": "On compounds of Pa to Cm in our tests, with or without rVV10, it missed over 50 measured formation enthalpies by 0.07 to 0.08 eV per atom and 147 volumes by 2.2% on average."}, "notes": ["A learned potential took the relaxation's first steps, and DFT finished it. No distortion of lower symmetry was looked for, except any that an order of spins or orbitals brings, so the crystal may be unstable against one.", "The values with spin–orbit coupling rest on a further run, with no atom moved and the spins started along c. All the others leave it out. With Pa to Cm we haven't tested the coupling's effect on the formation energy against measurement, and it can differ much between functionals and between programs.", "The hull is built from a list of measured and predicted phases of these elements, in the same method. Most of those were relaxed by a learned potential and then loosely by DFT, which in a few left the potential's cell as it was.", "In our tests the cohesive energies of 22 transition metals missed by 0.4 eV per atom on average, and a compound carries its elements' errors in proportion.", "In our tests the cohesive energies of Th to Cm missed by up to 1 eV per atom.", "The states at the Fermi level are averaged over about 0.1 eV.", "Our list of phases has no other structure of this formula, so none was compared.", "r²SCAN puts the magnetic metals Cr, Fe and Co too low in energy beside many of their compounds, so one that has been made can seem unstable, most of all where that element is among its competing phases. In our tests, the formation energies of CoSb, Co₂P, Zr₂Co, HfCo₂, FeGe, FeSi and Cr₃Si lay about 0.1 to 0.2 eV per atom above measured ones, but those of Pt's alloys with Cr or Fe (CrPt₃, FePt, FePt₃ and Fe₃Pt) lay about as far below.", "A partly filled 5f shell has several states in r²SCAN, and a calculation can end in one that is up to 0.1 eV per atom above the lowest, with another gap and another ranking of the magnetic orders. In our tests, r²SCAN's volumes for metals with moments on uranium ran from 4% too small to 7% too large.", "The moments on uranium are the spins alone, without the orbital moment, which opposes the spin and is usually as large or larger. The real moments on uranium, and their order, may be quite different, and in many such metals they vanish.", "Uranium has no stable isotope, so this crystal is radioactive.", "DFT can miss strong correlation in the 5f bands of uranium, so the real states at the Fermi level may be quite different.", "r²SCAN can give a metal moments that are too large, or that the real one lacks, and can choose the wrong order."], "caution": "Some of these results are doubtful; see the notes after them.", "values": {"formation_energy_eV_per_atom": -0.072, "energy_above_hull_meV_per_atom": 97, "cohesive_energy_eV_per_atom": 4.63, "band_gap_eV": 0.0, "states_at_fermi_level_per_eV_per_atom": 1.2, "unenhanced_sommerfeld_coefficient_mJ_per_K2_per_mol_of_atoms": 2.83, "density_g_per_cm3": 12.56, "volume_Å3_per_atom": 18.74, "magnetic_order": "ferrimagnetic", "kind_of_order_is_decided_in_this_method": true, "net_moment_μB_per_formula_unit": 3.17, "formation_energy_with_spin_orbit_eV_per_atom": -0.127, "band_gap_with_spin_orbit_eV": 0.0, "states_at_fermi_level_with_spin_orbit_per_eV_per_atom": 1.36, "dimensions_of_bonding": 3, "is_polar": false, "nearest_neighbours_Å": {"U–Co": 2.69, "Co–In": 2.88}, "neighbours": {"U": "6 Co (2 at 2.69 and 4 at 2.81 Å), 4 In at 3.26 Å and 3 U (2 at 3.39 and 1 at 3.42 Å)", "Co": "6 U (2 at 2.69 and 4 at 2.81 Å), 2 In at 2.88 Å and 1 Co at 2.91 Å", "In": "4 Co at 2.88 Å, 8 U at 3.26 Å and 2 In at 3.39 Å"}, "lowest_mixture_of_other_formulas": [{"formula": "UCo", "space_group": "I2_13", "share_of_atoms": 0.6, "formation_energy_eV_per_atom": -0.128, "structure_is_from": "the Materials Project"}, {"formula": "UIn3", "space_group": "Pm-3m", "share_of_atoms": 0.267, "formation_energy_eV_per_atom": -0.309, "structure_is_from": "the Materials Project"}, {"formula": "UCo3", "space_group": "Pm-3m", "share_of_atoms": 0.133, "formation_energy_eV_per_atom": -0.074, "structure_is_by_analogy": true}], "energy_above_that_mixture_meV_per_atom": 97}, "structure": {"cell": {"a": 7.436, "c": 3.39}, "sites": [["U", "4g", 0.1625, 0.6625, 0], ["Co", "4h", 0.3615, 0.8615, 0.5], ["In", "2b", 0, 0, 0.5]], "relaxed_in": "r²SCAN", "before_relaxation": {"source": "a calculated one from the Materials Project", "left_out_as_compressed": true, "compared_with": "the relaxed cell, which is over 3% larger"}}, "measured": ["Measurements find no magnetic order (quoted by Pospíšil et al., arXiv:2001.04196, 2020)."], "notes_on_the_results": {"notes": ["The formation energy is relative to α-U, ferromagnetic fcc Co (lower in r²SCAN than its usual form) and tetragonal In.", "The relaxed crystal is itself among the listed phases, one from the Materials Project, and the Materials Project or the COD lists a sample in its space group.", "Spin–orbit coupling's change in the states at the Fermi level is so large that it may come from a sharp peak in the density of states, and is then unreliable."]}, "run_times": {"relaxation_and_ground_state": ["r²SCAN single point, 24 runs (10 atoms): from 24 s (224 k-points, light settings) to 7.3 min (224 k-points, spin-polarised, light settings) on 4 vCPUs (AMD EPYC), summing to 90 min.", "r²SCAN single point, 28 runs (spin-polarised): from 63 s (20 atoms, 112 k-points, light settings) to 4.2 min (20 atoms, 160 k-points, light settings) on 16 vCPUs (AMD EPYC), summing to 70 min.", "r²SCAN relaxation, 2 runs (10 atoms, spin-polarised): 2.4 min (275 k-points, 6 steps) and 6.5 min (192 k-points, 9 steps) on 16 vCPUs (AMD EPYC).", "r²SCAN single point with band energies (10 atoms, 450 k-points, bands at 138 k-points, spin-polarised): 84 s on 16 vCPUs (AMD EPYC).", "r²SCAN single point with density of states (10 atoms, 108 k-points, 864-point k-mesh for the density of states, spin-polarised): 46 s on 16 vCPUs (AMD EPYC).", "r²SCAN+SOC single point with density of states (10 atoms, 108 k-points, 864-point k-mesh for the density of states): 4.6 min on 16 vCPUs (AMD EPYC).", "Together these used 29 vCPU-hours."]}}